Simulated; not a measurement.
{"formula": "RhPd6Au", "space_group": "P4/mmm", "property": "plasma frequency and Fermi velocity", "method": {"name": "r²SCAN", "program": "The DFT code and BoltzTraP2 26.3.1", "known_error": "In our tests on 28 metals, its plasma frequencies missed the measured ones by 13% in the median and were mostly too high, most of all in the magnets Fe and FeSn, at 1.7 and 2.6 times the measured."}, "notes": ["BoltzTraP2 interpolated the bands from 1014 irreducible k-points. The sums over the Fermi surface are at 300 K, without spin–orbit coupling. The plasma frequency is Drude's, unscreened. All electrons are taken to have one mean free path λ, which isn't calculated. Correlations that make electrons heavier are left out.", "These are the figures of the magnetic order that is given, and can change much with that order.", "The remaining notes are on the crystal's structure and ground state.", "The magnetic orders were compared without spin–orbit coupling, which is strong on Rh, and can change which is lowest.", "r²SCAN can give a metal moments that are too large, or that the real one lacks, and can choose the wrong order."], "structure": {"cell": {"a": 3.925, "c": 7.886}, "sites": [["Rh", "1a", 0, 0, 0], ["Pd", "1c", 0.5, 0.5, 0], ["Pd", "1d", 0.5, 0.5, 0.5], ["Pd", "4i", 0, 0.5, 0.2424], ["Au", "1b", 0, 0, 0.5]], "relaxed_in": "r²SCAN", "starting_structure": "a calculated one from the Alexandria database"}, "values": {"plasma_frequency_eV": 4.89, "rms_fermi_velocity_1e5_m_per_s": 3.62, "resistivity_times_mean_free_path_1e-16_ohm_m2": 9.61, "lowest_plasma_frequency_eV": 4.26, "highest_plasma_frequency_eV": 5.18, "resistivity_times_mean_free_path_along_best_axis_1e-16_ohm_m2": 8.41, "resistivity_times_mean_free_path_along_worst_axis_1e-16_ohm_m2": 13.5, "spin_polarisation_of_current_percent": 11}, "ground_state": {"method": "r²SCAN", "program": "dft", "energy_above_hull_meV_per_atom": 29, "magnetic_order": "ferromagnetic"}, "notes_on_the_results": {"notes": ["The plasma frequency is 5.18 eV in the ab plane and 4.26 along c, with a root mean square of 4.89.", "The resistivity times λ is 8.41 × 10⁻¹⁶ Ω m² in the ab plane and 13.5 along c, with a harmonic mean of 9.61.", "The mean plasma frequency is 3.64 eV for the majority spin and 3.27 eV for the minority spin, which add in squares. In these sums the two spins have 0.11 and 0.95 states per eV and atom, with root-mean-square velocities of 8.49 and 2.55 × 10⁵ m/s. With one relaxation time, the current's spin polarisation is 11%, in favour of the majority spin."]}, "run_times": {"this_property": ["r²SCAN single point with band energies, 9 runs (8 atoms, 784 k-points, spin-polarised): from 13 s (bands at 72 k-points) to 34 s (bands at 320 k-points) on 16 vCPUs (AMD EPYC), summing to 3.2 min.", "BoltzTraP2, band interpolation and Boltzmann transport, 4 runs (8 atoms, 23 bands): from 25 s (72 irreducible k-points) to 37 s (1,014 irreducible k-points) on 4 vCPUs (Intel Xeon), summing to 2.2 min.", "Together these used 60 vCPU-minutes."]}}